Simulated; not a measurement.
{"fragment": "Br", "formula": "Br", "covered_by": "Si*, 12 in the cell, or 8.8 a nm²", "face": "C54-TiSi₂(111)", "about": "Part of a network of reactions for the thermal atomic layer deposition of TiSi2 on itself. The slab was cut from the crystal at rev-vdW-DF2's lattice (a = 4.805, b = 8.267, c = 8.541 Å), and is 6.9 Å thick, with its lowest 42% of atoms held and Si outermost. In rev-vdW-DF2 it had the lowest surface energy of 26 endings of 9 low-index faces that aren't polar, each in its smallest cell, at chemical potentials midway between those of the film's equilibria with its two neighbouring solids. In rev-vdW-DF2's tests of this slab with Cl, CO and an adatom, a finer k-mesh than the energies' moved an energy of adsorption by up to 0.01 eV (1.1%), a wider cell (where the site was the same) by 0.006 eV (0.5%), and more held layers by 0.04 eV (3.5%), where the percentages are of those energies' mean size. The film is taken to be this form of the crystal, though it may grow in another, or be amorphous.", "method": "Plane-wave PAW DFT in our DFT code. rev-vdW-DF2 made the structures and vibrations, from starts that learned potentials proposed, and r²SCAN+rVV10, optB88-vdW and RPBE are single points on those structures. optB88-vdW is close kin to rev-vdW-DF2, so their agreement shows little. RPBE has no dispersion, so it binds large fragments too weakly, to the slab and to each other. A star marks what is adsorbed. Energies are electronic, with no zero-point energy unless they say so. PET-MAD ran with D3 dispersion. The slab is Ti24Si48, with its lowest 30 atoms held, in a cell of 1.36 nm² by 22.5 Å, with a dipole correction. Its k-mesh is 2×2 shifted for structures and 3×3 for energies, which are extrapolated from a Gaussian smearing of 0.2 eV. Each energy had a search for lower electronic states. rev-vdW-DF2's also tested for a magnet, and the other methods have spin only where it found one. In a bond or a structure the slab's atoms are marked (s) and the layer's (l), and z is from the slab's highest atom under the layer alone. Atoms count as bonded within 1.22 times the sum of their covalent radii plus 0.1 Å, and hollows of different stacking aren't told apart. Wavenumbers are with the slab held still, so by the reduced mass the stretch of a bond to one of its atoms is too low, by up to about half where that atom is much the lighter. The layer is held still too, so the stretch of a heavy atom's bond to one of its light atoms can be several times too low. The layer serves as the surface. Its atoms stay near their places in the lowest arrangement found in which all touch the slab, and none of the slab's moves by over about 1.8 Å. Each energy is taken against that layer alone. Whatever the equation names is added to the whole layer. Whether such a layer would form, or last at a process's temperature, isn't tested here.", "the_layer_alone_in_rev-vdW-DF2": {"copies_by_their_bonds": {"Si to 4 Si and 2 Ti": 6, "Si to 2 Si and 1 Ti": 6}, "contacts_of_bonding_length_between_copies": {"Si–Si": 12}, "it_rebuilds_the_face": "It moves atoms of the slab by up to about 1.2 Å."}, "known_errors": ["Against 9 binding energies of H, O and small molecules on Ru, Rh and Ir, derived from measurements, the mean absolute error was 0.33 eV (29% of the mean size) in rev-vdW-DF2, 0.49 (43%) in r²SCAN+rVV10, 0.33 (29%) in optB88-vdW and 0.29 (25%) in RPBE. In rev-vdW-DF2, all of them were too strong. RPBE's error is mostly that of NH₃ and two alkanes, which it binds too weakly or not at all. In rev-vdW-DF2, 7 differences between them of over 0.2 eV (0.61 on average) were 25% off, and 100% had the right sign. So rev-vdW-DF2 missed our pass mark (0.2 eV and 25%, with differences under 50% off and 85% right in sign). Trends between faces are barely tested. No measured case had a halogen, a precursor or a large ligand, or was on Mo or a compound.", "That check is of clean faces. Among spectators only two values were checked, water's binding among O on Ru and CO's barrier to burning among O on Rh (with 0.44 of a layer, against the measured 0.5), and the mean absolute error was 0.18 eV (20% of the mean size) in rev-vdW-DF2, 0.33 (37%) in r²SCAN+rVV10, 0.18 (21%) in optB88-vdW and 0.27 (30%) in RPBE. These are too few for a pass.", "A lower arrangement may exist. A fragment that is no step's reactant has seldom had such a start.", "Of 161 random states and tops on covered faces, a search twice as long from another seed found one lower by over 0.1 eV for 29 (18%), by 1.12 eV at most, and only a higher one for 25. It found one for 1 of the 2 that had none.", "In 14 random cases with no spin in the narrower cells, VASP's r²SCAN+rVV10 gave the saddles' heights over their two ends within 0.008 eV of this program's on average (1.0% of their mean size), and 0.04 eV at worst."], "search": "The learned potential PET-MAD relaxed 32 starts. Another learned potential relaxed the lowest again, with more starts. DFT relaxed 2 of the proposed structures.", "reaction": "Br(g) → Br*", "its_energy_eV": {"covered": {"rev-vdW-DF2": -2.75, "r²SCAN+rVV10": -2.84, "optB88-vdW": -2.73, "RPBE": -2.38, "range": "0.46 eV, 17% of their mean size (0.11 eV without RPBE)", "signs": "agree"}, "clean": {"rev-vdW-DF2": -2.87, "r²SCAN+rVV10": -2.9, "optB88-vdW": -2.84, "RPBE": -2.41}}, "rise_from_the_clean_face_eV": {"rev-vdW-DF2": 0.11, "r²SCAN+rVV10": 0.06, "optB88-vdW": 0.11, "RPBE": 0.03, "range": "0.08 eV, of values near zero (0.05 eV without RPBE)", "signs": "too near zero to tell"}, "in_rev-vdW-DF2": {"bonded": "Br to 1 Si", "bonded_on_the_clean_face": "Br to 1 Si and 1 Ti", "bonds_to_the_slab_Å": {"Br1–Si(l)": [2.26]}, "bader_charge_e": -0.61, "work_function_eV": {"the_layer_alone": 5.03, "with_it": 5.09}, "structure_Å": "Br1 0.00 0.00 3.23; Si(l) 0.00 0.19 0.98"}, "run_times": ["a search for a fragment's layers with the learned potential PET-MAD (102 atoms): 2,171 s on 16 vCPUs (AMD EPYC).", "anneals by molecular dynamics, and relaxations with a learned potential, and not DFT (84 atoms): 143 s on one shared H100.", "relaxations with a learned potential, and not DFT, 2 runs (84 to 85 atoms): 1 to 5 s each on one shared H100.", "rev-vdW-DF2 relaxation of a slab in our DFT code, 4 runs (84 to 85 atoms): 62 to 81 s each on 16 vCPUs (AMD EPYC, Intel Xeon).", "rev-vdW-DF2 single point on a slab in our DFT code, with a search for lower electronic states, 3 runs (84 to 85 atoms): 39 to 669 s each on 16 vCPUs (AMD EPYC, Intel Xeon).", "a search for a fragment's poses with the learned potential PET-MAD (85 atoms): 61 s on 16 vCPUs (AMD EPYC).", "r²SCAN+rVV10 single point on a slab in our DFT code, with a search for lower electronic states, 2 runs (84 to 85 atoms): 120 to 272 s each on 16 vCPUs (AMD EPYC, Intel Xeon).", "optB88-vdW single point on a slab in our DFT code, with a search for lower electronic states, 2 runs (84 to 85 atoms): 49 to 82 s each on 16 vCPUs (AMD EPYC, Intel Xeon).", "RPBE single point on a slab in our DFT code, with a search for lower electronic states, 2 runs (84 to 85 atoms): 39 to 44 s each on 16 vCPUs (AMD EPYC, Intel Xeon).", "rev-vdW-DF2 force constants of an adsorbate by finite differences in our DFT code (85 atoms): 123 s on 16 vCPUs (Intel Xeon)."]}